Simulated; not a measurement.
{"formula": "Mn3O4(OH)2", "space_group": "C2/m", "property": "magnetic ordering temperature, exchange couplings and magnons", "method": {"name": "r²SCAN+U (U = 1.7 eV on Mn) fit to collinear orders' energies, with a classical Monte Carlo", "program": "The DFT code and UppASD 6.0.2", "known_error": "On oxides and fluorides with a U it was mostly too low, and came within a quarter of the measured ordering temperature for 7 of 9 in our first test but only 1 of 11 in a second, where it gave 0.1 to 2 times the measured one, and it was far too high for a ferromagnetic iodide."}, "notes": ["These values belong to the calculated collinear order, which may well not be the real one, and another order would have others.", "The couplings are from the energies of collinear orders, with the relaxed crystal held. 47 runs were made, in cells of up to 33 atoms. The k-meshes have 112 to 336 points.", "The model leaves out anisotropy, which can hold a collinear order against a small gain.", "The Curie–Weiss temperature is much rougher than an ordering temperature, and can have the wrong sign where couplings compete.", "A coupling's neighbours are the number of such pairs that an atom of its first site has, on average.", "With a U the couplings and magnons may still be too strong. Classical spins order too low, which can hide that in the temperature.", "An element's sites are numbered as they come in the structure.", "The remaining notes are on the crystal's structure and ground state.", "In our tests on oxides, the gap in r²SCAN with a U missed measured ones by 0.5 eV on average, and was about as often too wide as too narrow.", "r²SCAN+U can choose the wrong magnetic order, or give one to a crystal that really has none."], "caution": "Some of these results are doubtful; see the notes after them.", "structure": {"cell": {"a": 14.884, "b": 2.879, "c": 4.603, "beta": 90.9}, "sites": [["Mn", "2a", 0, 0, 0], ["Mn", "4i", 0.3565, 0, 0.5261], ["O", "4i", 0.1125, 0, 0.2205], ["O", "4i", 0.2031, 0, 0.7005], ["O", "4i", 0.4564, 0, 0.2226], ["H", "4i", 0.1801, 0, 0.9006]], "relaxed_in": "r²SCAN+U (U = 1.7 eV on Mn)", "starting_structure": "a calculated one from the Materials Project"}, "values": {"neel_temperature_K": null, "mean_field_temperature_K": null, "curie_weiss_temperature_K": -2.6, "model_keeps_the_order": false, "magnon_bandwidth_meV": null, "mean_spins_with_what_they_induce_μB": {"Mn1": 3.0, "Mn2": 4.0}, "chief_couplings": [{"pair": "Mn1–Mn1", "distance_Å": 2.88, "neighbours": 2, "spins": "opposed", "J_meV": 1.7}, {"pair": "Mn1–Mn1", "distance_Å": 5.76, "neighbours": 2, "spins": "parallel", "J_meV": -3.4}, {"pair": "Mn2–Mn2", "distance_Å": 2.88, "neighbours": 2, "spins": "opposed", "J_meV": -11.1}, {"pair": "Mn2–Mn2", "distance_Å": 3.49, "neighbours": 2, "spins": "half opposed", "J_meV": 2.4}, {"pair": "Mn2–Mn2", "distance_Å": 4.28, "neighbours": 1, "spins": "opposed", "J_meV": -1.9}, {"pair": "Mn2–Mn2", "distance_Å": 4.6, "neighbours": 2, "spins": "opposed", "J_meV": -1.0}, {"pair": "Mn2–Mn2", "distance_Å": 5.16, "neighbours": 2, "spins": "parallel", "J_meV": -0.42}, {"pair": "Mn2–Mn2", "distance_Å": 5.43, "neighbours": 4, "spins": "parallel", "J_meV": 0.23}, {"pair": "Mn2–Mn2", "distance_Å": 5.76, "neighbours": 2, "spins": "parallel", "J_meV": 0.5}, {"pair": "Mn2–Mn2", "distance_Å": 5.92, "neighbours": 2, "spins": "half opposed", "J_meV": 0.2}, {"pair": "Mn2–Mn2", "distance_Å": 6.71, "neighbours": 2, "spins": "opposed", "J_meV": -0.42}, {"pair": "Mn2–Mn2", "distance_Å": 7.12, "neighbours": 2, "spins": "opposed", "J_meV": -2.3}, {"pair": "Mn1–Mn2", "distance_Å": 3.35, "neighbours": 4, "spins": "half opposed", "J_meV": 7.2}, {"pair": "Mn1–Mn2", "distance_Å": 3.56, "neighbours": 4, "spins": "half opposed", "J_meV": 0.32}, {"pair": "Mn1–Mn2", "distance_Å": 5.27, "neighbours": 4, "spins": "half opposed", "J_meV": 0.7}, {"pair": "Mn1–Mn2", "distance_Å": 5.77, "neighbours": 2, "spins": "half opposed", "J_meV": 0.41}, {"pair": "Mn1–Mn2", "distance_Å": 5.8, "neighbours": 2, "spins": "half opposed", "J_meV": 0.42}, {"pair": "Mn1–Mn2", "distance_Å": 6.47, "neighbours": 4, "spins": "half opposed", "J_meV": -0.16}]}, "ground_state": {"method": "r²SCAN+U", "program": "dft", "energy_above_hull_meV_per_atom": 10, "magnetic_order": "antiferromagnetic", "kind_of_order_is_decided_in_this_method": null}, "notes_on_the_results": {"notes": ["They are fitted to E = −Σ J e·e over pairs of unit vectors, so a positive J favours parallel spins. There are 32 couplings, out to 7.4 Å, which take in those of longer bonds. Of the couplings, 14 are too small to tell from none, and taken as none. The fit misses the energies by 0.20 meV per spin, where those energies span 32 meV per spin.", "All of one atom's couplings add up to: Mn1 −10.2, Mn2 +32.8 meV. In such a sum each counts as positive where it favours this order. In the model, parallel spins lie 6.9 meV per spin above this order, with the structure held.", "Cooled in UppASD, the model ends in a spiral or canted state, 4.1 meV per spin below this order. That gain is 30.7% of the cooled state's energy. In that state the Mn1–Mn2 pairs at 3.35 Å that are opposed in this order have a mean cosine of +0.25, and the Mn1–Mn2 pairs at 3.35 Å that are parallel in this order have a mean cosine of +0.25.", "In a classical Monte Carlo (UppASD) the cooled state orders at 20 K, against 127 K in mean field. Since that state isn't the collinear order that was calculated, neither of its temperatures is given as a value.", "With the same couplings, quantum spins that all had one S would have mean-field and Curie–Weiss temperatures (S + 1)/S times as large as these classical ones. But the model's moments differ in size, and if the real spins do too, no such factor holds.", "The remaining notes are on the crystal's structure and ground state.", "Whether the kind of order is decided isn't given, since it didn't pass our checks."]}, "run_times": {"this_property": ["r²SCAN+U single point, 47 runs (spin-polarised): from 10 s (11 atoms, 336 k-points) to 3.8 min (33 atoms, 135 k-points) on 16 vCPUs (Intel Xeon), summing to 50 min.", "UppASD, classical Heisenberg Monte Carlo temperature scan with the model's ground state (6 spins and 86 couplings per cell, supercells of some thousands of spins): 1.8 min on 16 vCPUs (AMD EPYC).", "Together these used 14 vCPU-hours."]}}